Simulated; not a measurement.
{"formula": "BaGa4", "space_group": "I4/mmm", "property": "surface energy and work function", "of": {"face": "(1 0 1)", "terminations": ["Ga, with Ga at 0.54 Å and Ga at 1.56 Å beneath it as cut", "Ba, with Ga at 1.05 Å beneath it as cut"]}, "method": {"name": "r²SCAN on a slab", "program": "dft", "known_error": "In our r²SCAN tests, work functions were 0.2 eV too low on average and up to 0.7 (37 faces of 16 crystals), and five elements' mean surface energies within 21% of measurement; compounds' are untested."}, "notes": ["The surface stress is rough: in our test on one face of a metal, it went from 0.8 to 1.9 N/m with the mesh and the thickness.", "The cut breaks 30.1 Ba–Ga (3.49 to 3.52 Å) and 15.0 Ga–Ga (2.66 to 3.23 Å) bonds per nm², for the two new faces together.", "The slab's two sides differ, so its energy and stress are their means, and any pair of numbers is in the order of the terminations.", "The slab is bare and stoichiometric. A learned potential (PET-OMat) chose its cut and starting positions, from which r²SCAN relaxed it, with its middle held. A reconstruction may have been missed, and no other thickness was tried."], "structure": {"cell": {"a": 4.574, "c": 10.685}, "sites": [["Ba", "2a", 0, 0, 0], ["Ga", "4d", 0, 0.5, 0.25], ["Ga", "4e", 0, 0, 0.378]], "relaxed_in": "r²SCAN", "starting_structure": "a measured one from the Crystallography Open Database", "slab": {"atoms": 20, "thickness_A": 16.8, "surface_cell": {"a": 4.57, "b": 6.25, "gamma": 111.5}}}, "values": {"mean_surface_energy_J_per_m2": 0.86, "work_function_eV": [4.42, 1.91], "mean_tensile_surface_stress_averaged_over_directions_N_per_m": 1.2, "outer_atoms_move_out_from_slab_middle_A": [{"Ga": -0.07}, {"Ba": -0.13}]}, "ground_state": {"method": "r²SCAN", "program": "dft", "energy_above_hull_meV_per_atom": 0, "magnetic_order": "none"}, "notes_on_the_results": {"notes": ["Another cut of this face gives 0.82 J/m²."]}, "run_times": {"this_property": ["The learned potential PET-OMat, first guess at the structure, which DFT may not use (5 atoms): 11 s on 4 vCPUs (Intel Xeon).", "The learned potential PET-OMat, screening and relaxations of candidate slabs, 3 runs (at most 112 atoms): from 29 s (1 face) to 3.0 min (13 faces) on 16 vCPUs (Intel Xeon), summing to 4.0 min.", "r²SCAN relaxation in a fixed cell, 5 runs (cell with vacuum): from 26 s (15 atoms, 64 k-points, 4 steps) to 67 s (20 atoms, 64 k-points, 5 steps) on 16 vCPUs (AMD EPYC), summing to 4.5 min.", "r²SCAN single point, 6 runs: from 30 s (10 atoms, 1,053 k-points) to 81 s (20 atoms, 144 k-points, cell with vacuum) on 16 vCPUs (AMD EPYC), summing to 5.2 min.", "r²SCAN single point, 4 runs: from 32 s (5 atoms, 1,872 k-points) to 61 s (5 atoms, 1,944 k-points) on 4 vCPUs (AMD EPYC), summing to 2.8 min.", "Together these used 3.9 vCPU-hours.", "These runs were for 5 cuts of its faces together."]}}